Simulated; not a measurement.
{"formula": "Mg30CoAlO32", "space_group": "P4/mmm", "property": "effective masses", "method": {"name": "r²SCAN+U without spin–orbit coupling or phonons, as the bare bands' conductivity masses, averaged over each edge's carriers at 300 K", "program": "The DFT code and BoltzTraP2 26.3.1"}, "notes": ["A carrier's mass is the harmonic mean over directions.", "The distance to the next band is the least at one k-point, among the states within 0.1 eV of the edge.", "A density-of-states mass is that of one band with both spins which would hold as many carriers.", "The moments are held in their order, which a real crystal may have lost at 300 K. Another order, even of nearly the same energy, can halve or double a heavy mass.", "Values are capped at 50 mₑ. A heavier mass is only rough, and the interpolation's noise can make it far too light.", "The calculated cell is nearly 32 copies of a smaller one. That folds the bands, so the next band can be the same one, brought from another wavevector.", "These masses can depend strongly on the U, and with the same U two codes differed by a quarter in one of our tests. Real carriers in such a crystal may hop as small polarons, which are left out.", "The remaining notes are on the crystal's structure and ground state.", "In our tests on oxides, the gap in r²SCAN with a U missed measured ones by 0.5 eV on average, and was about as often too wide as too narrow.", "r²SCAN+U can choose the wrong magnetic order, or give one to a crystal that really has none."], "caution": "Some of these results are doubtful; see the notes after them.", "values": {"electron_mass_mₑ": 0.38, "electron_density_of_states_mass_mₑ": 0.32, "effective_density_of_conduction_states_at_300_K_per_cm3": 4.6e+18, "distance_to_the_next_conduction_band_of_its_spin_eV": 2.3, "distance_to_the_conduction_bottom_of_the_other_spin_eV": 0.01, "hole_mass_mₑ": "over 50", "hole_masses_by_direction_mₑ": {"in the ab plane": "over 50", "along c": "over 50"}, "hole_density_of_states_mass_mₑ": 14, "effective_density_of_valence_states_at_300_K_per_cm3": 1.3e+21, "distance_to_the_next_valence_band_of_its_spin_eV": 0.16, "distance_to_the_valence_top_of_the_other_spin_eV": 0.7}, "structure": {"cell": {"a": 8.399, "c": 8.409}, "sites": [["Mg", "1a", 0, 0, 0], ["Mg", "1b", 0, 0, 0.5], ["Mg", "2e", 0, 0.5, 0.5], ["Mg", "2f", 0, 0.5, 0], ["Mg", "4j", 0.2521, 0.2521, 0], ["Mg", "4k", 0.2499, 0.2499, 0.5], ["Mg", "8s", 0.2503, 0, 0.2488], ["Mg", "8t", 0.2518, 0.5, 0.2463], ["Co", "1c", 0.5, 0.5, 0], ["Al", "1d", 0.5, 0.5, 0.5], ["O", "2g", 0, 0, 0.2515], ["O", "2h", 0.5, 0.5, 0.2773], ["O", "4i", 0, 0.5, 0.2542], ["O", "4l", 0.2489, 0, 0], ["O", "4m", 0.2516, 0, 0.5], ["O", "4n", 0.2399, 0.5, 0], ["O", "4o", 0.2621, 0.5, 0.5], ["O", "8r", 0.2506, 0.2506, 0.2506]], "relaxed_in": "r²SCAN+U (U = 2.3 eV on Co)", "starting_structure": "a calculated one from the Materials Project"}, "ground_state": {"method": "r²SCAN+U", "program": "dft", "energy_above_hull_meV_per_atom": 27, "magnetic_order": "ferromagnetic", "kind_of_order_is_decided_in_this_method": false}, "notes_on_the_results": {"notes": ["Holes: 310 mₑ in the ab plane and over 100000 along c, with a harmonic mean of 460. Their density-of-states mass, that of one band with both spins which would hold as many carriers as all their valleys do, is 14.2 mₑ. At the edge's own wavevector, the next band of its spin lies 0.17 eV lower. Among the states within 0.1 eV of the edge, that vertical distance falls to about 0.16 eV. The other spin's edge lies about 0.70 eV lower.", "The remaining notes are on the crystal's structure and ground state.", "The lowest calculated mixture of competing phases rests on the fitted energy of Co, with which that metal's compounds are usually off by 0.1 eV for each of its atoms, and seldom by over 0.3. Alloys and other metal-rich compounds of Co are left out in r²SCAN+U, and one of them might lower the mixture.", "The magnetic order is undecided, since the lowest states are too close to rank with confidence. The spins lie 8.4 Å or more apart and hardly couple, so they would be paramagnetic at all but the lowest temperatures."], "on_the_method": {"known_error": "We have no test on magnets or on bands as narrow as its holes', whose masses depend strongly on the functional and the U, and whose real carriers often hop as small polarons."}}, "run_times": {"this_property": ["r²SCAN+U single point with band energies, 5 runs (64 atoms, 128 k-points, spin-polarised): from 56 s (bands at 46 k-points) to 11 min (bands at 320 k-points) on 16 vCPUs, summing to 21 min.", "BoltzTraP2, band interpolation and Boltzmann transport (64 atoms, 5 bands, 93 irreducible k-points): 2 s on 4 vCPUs (AMD EPYC).", "Together these used 5.6 vCPU-hours."]}}